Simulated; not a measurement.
{"formula": "LiMnPO4", "space_group": "Pnma", "property": "relaxed structure and ground state", "method": {"name": "revPBE+D3", "program": "dft", "in_general": "The crystal is relaxed with density functional theory in a plane-wave PAW code, using revPBE+D3, with spin. That is revPBE, a GGA functional, with the D3(BJ) correction for dispersion forces. DFT starts from a learned potential's guess (PET-MAD or PET-OMat) where that lies near the starting structure, and from the starting structure too where the guess goes far. A few collinear magnetic orders are tried wherever a moment survives, and the relaxation keeps the starting symmetry unless such an order lowers it. All this is at 0 K, for perfectly ordered crystals, without zero-point energy, spin–orbit coupling or a Hubbard U."}, "caution": "Some of these results are doubtful; see the notes after them.", "values": {"volume_Å3_per_atom": 10.64, "density_g_per_cm3": 3.5, "formation_energy_eV_per_atom": -2.138, "band_gap_eV": 2.6, "least_direct_gap_eV": 2.63, "magnetic_order": "antiferromagnetic", "net_spin_moment_μB_per_formula_unit": 0.0, "largest_atomic_spin_moment_μB": 4.11}, "structure": {"cell": {"a": 10.367, "b": 6.086, "c": 4.721}, "sites": [["Li", "4a", 0, 0, 0], ["Mn", "4c", 0.2188, 0.25, 0.4695], ["P", "4c", 0.4096, 0.25, 0.9087], ["O", "4c", 0.048, 0.25, 0.7201], ["O", "4c", 0.4079, 0.25, 0.2338], ["O", "8d", 0.1615, 0.5464, 0.2754]], "relaxed_in": "revPBE+D3", "starting_structure": "a measured one from the Crystallography Open Database", "before_relaxation": {"space_group": "Pnma", "cell": {"a": 10.46, "b": 6.1, "c": 4.744}, "sites": [["Li", "4a", 0, 0, 0], ["Mn", "4c", 0.2183, 0.25, 0.4719], ["P", "4c", 0.4077, 0.25, 0.9081], ["O", "4c", 0.0439, 0.25, 0.7073], ["O", "4c", 0.4032, 0.25, 0.2336], ["O", "8d", 0.1609, 0.5492, 0.2781]]}}, "measured": ["Measured at an unlisted temperature: a = 10.460 Å, b = 6.100 Å and c = 4.744 Å (Geller and Durand, Acta Crystallographica, 1960; COD 9011037). The relaxed volume is 1.6% smaller. In the measured cell, the relaxed fractional coordinates put every atom within 0.08 Å of its measured place."], "notes_on_the_results": {"notes": ["Relaxed LiMnPO₄: space group Pnma, 28 atoms in the primitive cell, 10.64 Å³ per atom, 3.50 g/cm³", "Neighbours: Li has 6 O (2 at 2.08, 2 at 2.14 and 2 at 2.19 Å) [LiO₆ octahedron, angles 73 to 107°]. Mn has 6 O at 2.11 to 2.27 Å [MnO₆ octahedron, angles 66 to 118°]. P has 4 O (1 at 1.53, 1 at 1.56 and 2 at 1.57 Å). O1 has 1 P at 1.56 Å, 2 Li at 2.08 Å and 1 Mn at 2.13 Å. O2 has 1 P at 1.53 Å, 2 Li at 2.19 Å and 1 Mn at 2.25 Å. O3 has 1 P at 1.57 Å, 2 Mn at 2.11 and 2.27 Å and 1 Li at 2.14 Å. The shortest Li–Li distance is 3.04 Å, Li–Mn 3.29 Å and Mn–Mn 3.91 Å.", "Formation energy: −2.138 eV per atom, from bcc Li (space group Im-3m), antiferromagnetic γ-Mn (space group I4/mmm, not its usual form), black P (space group Cmce; measured enthalpies usually start from red P or else from white P, which lies higher) and O₂ molecules.", "D3's coefficients for Mn aren't steady in this crystal. As its lengths go from 85% to 102%, their change moves D3's energy by 113 meV per atom, by the program s-dftd3. In our tests of HSE06+D3, crystals in which it moved by over 8 meV per atom typically came out 2% larger in volume than in r²SCAN+rVV10, and others 3% smaller. So this cell and its energy may be false.", "Magnetism: antiferromagnetic, with no net moment. Spins are opposed in all of the Mn–Mn pairs at 3.91 Å and in none at 4.72 Å. The spins form alternating (010) layers, 3.0 Å apart. The moments within atomic spheres, whose radii are about 0.4 of each atom's shortest bond and so grow with it, are Mn ±4.11 μB.", "This is the lowest state found from 13 collinear starts. On the structure relaxed from parallel spins, rougher runs with fewer k-points give the states these energies in meV per Mn, by the share of Mn–Mn pairs that are opposed: this order (all at 3.91 Å, none at 4.72 Å and all at 5.48 Å), −36; all at 3.91 Å, none at 4.72 Å and none at 5.48 Å, −32; half at 3.91 Å, none at 4.72 Å and half at 5.48 Å, −22; half at 3.91 Å, all at 4.72 Å and half at 5.48 Å, −22; parallel, 0. With each relaxed and with the full k-points, this state lies 37 meV per Mn below parallel spins. The list leaves out further states, from −22 up.", "Band gap (revPBE+D3): 2.60 eV, indirect, from the zone-boundary point k = (0, 0.5, 0) to Γ. The least direct gap is 2.63 eV, at the zone-boundary point k = (0, 0.5, 0). Here k is in the reciprocal axes of the conventional cell."], "on_the_method": {"caveats": ["D3's coefficients for Mn aren't steady in this crystal. As its lengths go from 85% to 102%, their change moves D3's energy by 113 meV per atom, by the program s-dftd3. In our tests of HSE06+D3, crystals in which it moved by over 8 meV per atom typically came out 2% larger in volume than in r²SCAN+rVV10, and others 3% smaller. So this cell and its energy may be false.", "D3's coefficients change steeply with this crystal's size, which may have given it a false cell, energy, modulus or magnetic order."]}}, "run_times": {"this_calculation": ["The learned potential PET-OMat, first guess at the structure, which DFT may not use (28 atoms): 9 s on 4 vCPUs (AMD EPYC).", "revPBE+D3 single point, 10 runs (28 atoms, spin-polarised): from 13 s to 19 s (both of those: 24 k-points, light settings) on 4 vCPUs (AMD EPYC), summing to 2.5 min.", "revPBE+D3 single point, 10 runs (spin-polarised): from 6 s (56 atoms, 12 k-points, light settings) to 16 s (28 atoms, 126 k-points) on 16 vCPUs (AMD EPYC), summing to 91 s.", "revPBE+D3 relaxation, 2 runs (28 atoms, 36 k-points, spin-polarised): 9 s (7 steps) and 12 s (8 steps) on 16 vCPUs (AMD EPYC).", "revPBE+D3 single point with band energies, 3 runs (28 atoms, 126 k-points, spin-polarised): from 16 s (bands at 16 k-points) to 34 s (bands at 7 k-points) on 16 vCPUs, summing to 76 s.", "s-dftd3, D3 dispersion energies at several volumes (28 atoms): 1 s on 4 vCPUs (AMD EPYC).", "Together these used 61 vCPU-minutes."]}}